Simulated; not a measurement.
{"formula": "Li5VO(PO4)2", "space_group": "Ibam", "property": "electronic permittivity and Born charges", "method": {"name": "HSE06 perturbation theory, with the ions held, on the structure from r²SCAN+U (U = 1 eV on V), in its magnetic order", "program": "dft", "known_error": "In our tests of HSE06 on 15 magnetic insulators, beside four in which it gave no value or didn't finish, the electronic permittivity was typically 6% from the measured one, and no crystal's mean error was much over 10%, except in two compounds of Eu, whose values were 20 and 51% too high."}, "notes": ["The indices and the reflectance, at normal incidence, hold well below the gap and above the vibrations, and the polarisability is by Clausius and Mossotti's relation. A single permittivity is a mean over directions, and the single index and the reflectance follow from the mean electronic permittivity. The principal indices are listed lowest first, and the birefringence is their spread.", "Tensors have x along a and y in the plane of a and b, and a Born tensor is that of the atom at its site's listed position, with a row for each direction of the field. An element's sites are numbered in the structure's order.", "The remaining notes are on the crystal's structure and ground state.", "In our tests on oxides, the gap in r²SCAN with a U missed measured ones by 0.5 eV on average, and was about as often too wide as too narrow.", "r²SCAN+U can choose the wrong magnetic order, or give one to a crystal that really has none.", "With a U, an order of the d orbitals can distort a crystal far more than it really does."], "caution": "Some of these results are doubtful; see the notes after them.", "structure": {"cell": {"a": 9.172, "b": 9.192, "c": 7.879}, "sites": [["Li", "4a", 0, 0, 0.25], ["Li", "8f", 0.2752, 0, 0.25], ["Li", "8g", 0, 0.2758, 0.25], ["V", "4d", 0.5, 0, 0], ["P", "8j", 0.2086, 0.2083, 0], ["O", "4b", 0.5, 0, 0.25], ["O", "8j", 0.1237, 0.6807, 0], ["O", "8j", 0.1855, 0.375, 0], ["O", "16k", 0.141, 0.1411, 0.1599]], "relaxed_in": "r²SCAN+U (U = 1 eV on V)", "starting_structure": "a calculated one from the Materials Project"}, "values": {"electronic_permittivity": 2.93, "refractive_index": 1.71, "principal_refractive_indices": [1.66, 1.66, 1.807], "birefringence": 0.146, "reflectance_below_the_gap": 0.069, "electronic_polarisability_Å3_per_formula_unit": 15.5, "electronic_permittivity_tensor": [[2.76, 0, 0], [0, 2.76, 0], [0, 0, 3.26]], "born_charges_e": [{"site": "Li1", "mean": 1.15, "tensor": [[1.25, 0, 0], [0, 1.24, 0], [0, 0, 0.97]]}, {"site": "Li2", "mean": 1.07, "tensor": [[0.98, 0, 0], [0, 1.09, 0.04], [0, -0.1, 1.13]]}, {"site": "Li3", "mean": 1.07, "tensor": [[1.09, 0, 0.01], [0, 0.99, 0], [-0.07, 0, 1.12]]}, {"site": "V", "mean": 3.73, "tensor": [[3.13, -0.73, 0], [0.04, 3.24, 0], [0, 0, 4.82]]}, {"site": "P", "mean": 3.57, "tensor": [[3.69, -0.75, 0], [-0.83, 3.64, 0], [0, 0, 3.37]]}, {"site": "O1", "mean": -2.31, "tensor": [[-1.32, 0, 0], [0, -1.31, 0], [0, 0, -4.3]]}, {"site": "O2", "mean": -1.93, "tensor": [[-2.72, -0.87, 0], [-0.99, -1.69, 0], [0, 0, -1.39]]}, {"site": "O3", "mean": -1.8, "tensor": [[-1.55, 0.87, 0], [0.7, -2.63, 0], [0, 0, -1.23]]}, {"site": "O4", "mean": -1.63, "tensor": [[-1.51, 0.02, 0.34], [0.05, -1.49, 0.3], [0.39, 0.38, -1.87]]}]}, "ground_state": {"method": "r²SCAN+U", "program": "dft", "energy_above_hull_meV_per_atom": 50, "magnetic_order": "ferromagnetic", "kind_of_order_is_decided_in_this_method": false}, "notes_on_the_results": {"notes": ["Where the gap without exact exchange is narrow or closed, as it is here, HSE06's electronic permittivity can be far off.", "The structure's stability wasn't tested in HSE06. In r²SCAN+U a vibration at Γ is imaginary, at 112i cm⁻¹.", "The remaining notes are on the crystal's structure and ground state.", "The crystal's structure is within 0.1 Å of space group I4/mcm.", "The crystal's relaxation began in space group I4/mcm with 34 atoms in the primitive cell, and didn't keep that symmetry.", "The magnetic order is undecided, since the lowest states are too close to rank with confidence."]}, "run_times": {"this_property": ["HSE06 single point (34 atoms, 3×3×3 k-mesh, spin-polarised): 4.8 min on 16 vCPUs (Intel Xeon).", "HSE06 DFPT permittivity and Born charges with their ground state (34 atoms, 3×3×3 k-mesh, further k-points of its own for the field's response, spin-polarised): 12 min on 32 vCPUs (Intel Xeon).", "Together these used 7.5 vCPU-hours."]}}